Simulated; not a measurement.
{"fragment": "Ru(chd)(CO)3", "formula": "RuC9H8O3", "abbreviations": {"chd": "1,3-cyclohexadiene, C6H8"}, "face": "RuAl(100)", "about": "Part of a network of reactions for the thermal atomic layer deposition of RuAl on itself. The slab was cut from the crystal at rev-vdW-DF2's lattice (a = 2.993 Å), and is 8.8 Å thick, with its lowest 57% of atoms held and Al outermost. In rev-vdW-DF2 it had the lowest surface energy of 8 endings of 5 low-index faces that aren't polar, each in its smallest cell, at chemical potentials midway between those of the film's equilibria with its two neighbouring solids. In rev-vdW-DF2's tests of this slab with Cl, CO and an adatom, a finer k-mesh than the energies' moved an energy of adsorption by up to 0.02 eV (0.9%), a wider cell (where the site was the same) by 0.02 eV (0.9%), and more held layers by 0.02 eV (1.2%), where the percentages are of those energies' mean size.", "method": "Plane-wave PAW DFT. rev-vdW-DF2 made the structures and vibrations, from starts that learned potentials proposed, and r²SCAN+rVV10, optB88-vdW and RPBE are single points on those structures. optB88-vdW is close kin to rev-vdW-DF2, so their agreement shows little, and RPBE has no dispersion, so it binds large fragments too weakly. A star marks what is adsorbed. Each fragment is alone in its cell on a clean face, where a film that grows is crowded and rough. Energies are electronic, with no zero-point energy unless they say so. The slab is Al72Ru54, with its lowest 72 atoms held, in a cell of 1.61 nm² by 27.5 Å, with a dipole correction. Its k-mesh is 2×2 shifted for structures and 3×3 for energies, which are extrapolated from a Gaussian smearing of 0.2 eV. Each energy had a search for lower electronic states. rev-vdW-DF2's also tested for a magnet, and the other methods have spin only where it found one. Free molecules and solids were relaxed in rev-vdW-DF2 too, in cells and meshes of their own, and each method has one cutoff for them and the slab. Atoms count as bonded within 1.22 times the sum of their covalent radii plus 0.1 Å, and hollows of different stacking aren't told apart. Wavenumbers are with the slab held still, so by the reduced mass the stretch of a bond to one of its atoms is too low, by up to about half where that atom is much the lighter.", "search": "The learned potential PET-MAD relaxed 112 starts, which were made by bringing the free molecule down onto the face, so a form that lies behind a barrier isn't among them. It then tried 96 changes to the lowest. Another learned potential relaxed 144 more starts. DFT relaxed 5 of the proposed structures. Its state came from none of those searches' starts, but from a second search or a saddle's descent. Its metal stayed off the slab. ", "known_errors": ["Against 9 binding energies of H, O and small molecules on Ru, Rh and Ir, derived from measurements, the mean absolute error was 0.33 eV (29% of the mean size) in rev-vdW-DF2, 0.49 (43%) in r²SCAN+rVV10, 0.33 (29%) in optB88-vdW and 0.29 (25%) in RPBE. In rev-vdW-DF2, all of them were too strong. RPBE's error is mostly that of NH₃ and two alkanes, which it binds too weakly or not at all. In rev-vdW-DF2, 7 differences between them of over 0.2 eV (0.61 on average) were 25% off, and 100% had the right sign. So rev-vdW-DF2 missed our pass mark (0.2 eV and 25%, with differences under 50% off and 85% right in sign). Trends between faces are barely tested. No measured case had a halogen, a precursor or a large ligand, or was on Mo or a compound.", "In all 26 whole reactions that were checked against tabulated enthalpies (of metal halides, carbonyls and RuO₄), all four methods put the way from the gaseous precursor to the film too far uphill, by a mean 1.6 to 1.9 eV a molecule (47% to 57% of the mean size). Their spread doesn't show this error, and how it's shared among the steps is unknown.", "A random 75 early fragments were searched again, about three times as hard and from another seed. In rev-vdW-DF2 that found a state over 0.1 eV lower (3% of a mean formation energy) in 6 of them, by at most 0.8 eV. The larger ones among them had had about 50 to 65 starts on PET-MAD, where later ones have 112."], "adsorption_energy_eV": {"reaction": "Ru(chd)(CO)3(g) → Ru(chd)(CO)3*", "rev-vdW-DF2": -1.51, "r²SCAN+rVV10": -1.51, "optB88-vdW": -1.68, "RPBE": 0.05, "range": "1.73 eV, 146% of their mean size (0.17 eV without RPBE)", "signs": "differ, but only by RPBE's"}, "formation_energy_eV": {"reaction": "Ru(solid) + 9 CH4(g) + 3 H2O(g) → Ru(chd)(CO)3* + 17 H2(g)", "rev-vdW-DF2": 10.5, "r²SCAN+rVV10": 12.08, "optB88-vdW": 10.01, "RPBE": 13.04, "range": "3.03 eV, 27% of their mean size (2.07 eV without RPBE)", "signs": "agree"}, "desorption": {"about": "Whole, by detailed balance with an ideal gas, assuming that every collision sticks with no barrier, on 15 sites a nm². It may react sooner. The adsorbate's atoms vibrate harmonically on a rigid slab, with imaginary modes and those under 50 cm⁻¹ raised to that, which understates the entropy of what is loosely bound.", "°C": [200, 300, 400], "rev-vdW-DF2_zero_point_change_on_adsorbing_eV": -0.05, "free_energy_of_adsorption_at_10_Pa_eV": {"rev-vdW-DF2": [-0.02, 0.29, 0.6], "r²SCAN+rVV10": [-0.02, 0.29, 0.6], "optB88-vdW": [-0.2, 0.12, 0.43]}, "log10_rate_constant_per_s": {"rev-vdW-DF2": [3.4, 6.2, 8.1], "r²SCAN+rVV10": [3.4, 6.2, 8.1], "optB88-vdW": [1.6, 4.7, 6.8], "range": [1.8, 1.5, 1.3]}, "unbound_at_this_structure_or_too_weakly_bound_for_a_rate_in": ["RPBE"]}, "in_rev-vdW-DF2": {"bonded": "Ru to 1 Al; C to 1 Al; O to 1 Al (×2)", "bonds_to_the_slab_Å": {"Ru1–Al(s)": [2.96], "C6–Al(s)": [2.08], "O19–Al(s)": [2.02], "O21–Al(s)": [2.06]}, "own_bonds_Å": {"Ru1–C2": 2.2, "Ru1–C4": 2.36, "C2–C4": 1.43, "C4–C6": 1.48, "C6–C8": 1.53, "C8–C11": 1.54, "Ru1–C14": 2.38, "C2–C14": 1.4, "C11–C14": 1.51, "Ru1–C16": 1.91, "C16–O17": 1.16, "Ru1–C18": 1.87, "C18–O19": 1.21, "Ru1–C20": 1.86, "C20–O21": 1.2}, "bader_charge_e": -1.79, "bader_charges_e": {"Ru1": 0.57, "C2": -0.09, "C4": -0.11, "C6": -0.51, "C8": 0.03, "C11": 0.06, "C14": -0.09, "C16": 0.9, "O17": -1.13, "C18": 0.61, "O19": -1.32, "C20": 0.65, "O21": -1.31}, "work_function_eV": {"clean": 3.39, "with_it": 3.49}, "largest_move_of_a_slab_atom_Å": 0.28, "wavenumbers_cm-1": "37 48 53 58 77 96 128 139 157 180 185 193 214 225 257 291 357 394 417 442 459 474 506 515 528 532 557 571 605 713 792 812 855 862 906 912 958 977 1005 1050 1111 1127 1179 1203 1250 1271 1308 1339 1393 1410 1421 1465 1639 1705 1972 2794 2800 2880 2939 2962 2983 3067 3084", "poses_and_their_eV_above_it_on_the_structures_mesh": [["Ru to 1 Al; C to 1 Al; O to 1 Al (×2)", 0.0], ["C to 1 Al; O to 1 Al (×2)", 0.27], ["C to 1 Al; O to 1 Al (×2)", 0.38]], "structure_Å": "Ru1 0.00 0.00 3.16; C2 -1.66 0.79 4.37; H3 -2.06 -0.03 4.97; C4 -2.12 1.02 3.03; H5 -2.91 0.35 2.68; C6 -2.05 2.33 2.33; H7 -3.05 2.81 2.45; C8 -0.96 3.26 2.88; H9 -1.27 4.31 2.77; H10 -0.05 3.15 2.24; C11 -0.50 3.02 4.34; H12 -1.15 3.61 5.02; H13 0.52 3.41 4.48; C14 -0.61 1.59 4.83; H15 -0.18 1.38 5.81; C16 1.34 -0.98 4.10; O17 2.15 -1.62 4.63; C18 1.23 1.22 2.45; O19 2.18 1.87 2.08; C20 -1.00 -1.46 2.58; O21 -1.75 -2.28 2.11; Al(s) 0.14 -0.08 0.21; Al(s) -1.97 2.07 0.27; Al(s) 2.26 2.04 0.06; Al(s) -1.98 -2.20 0.07"}, "run_times": ["a search for a fragment's poses with the learned potential PET-MAD (147 atoms): 1,534 s on 16 vCPUs (AMD EPYC).", "relaxations with a learned potential, and not DFT (147 atoms): 33 s on one shared H100.", "rev-vdW-DF2 relaxation of a slab, 7 runs (126 to 147 atoms): 84 to 1,196 s each on 16 vCPUs (AMD EPYC).", "rev-vdW-DF2 single point on a slab, with a search for lower electronic states, 3 runs (126 to 147 atoms): 52 to 472 s each on 16 vCPUs (AMD EPYC, Intel Xeon).", "r²SCAN+rVV10 single point on a slab, with a search for lower electronic states, 2 runs (126 to 147 atoms): 247 to 325 s each on 16 vCPUs (AMD EPYC).", "optB88-vdW single point on a slab, with a search for lower electronic states, 2 runs (126 to 147 atoms): 91 to 206 s each on 16 vCPUs (AMD EPYC, Intel Xeon).", "RPBE single point on a slab, with a search for lower electronic states, 2 runs (126 to 147 atoms): 63 to 70 s each on 16 vCPUs (AMD EPYC).", "rev-vdW-DF2 force constants of an adsorbate by finite differences in the DFT code, 4 runs (147 atoms): 910 to 2,020 s each on 16 vCPUs (AMD EPYC, Intel Xeon)."]}